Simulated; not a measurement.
{"material": "amorphous Ta₇₁Ti₁₇Ge₁₂ oxide", "nominal_atomic_percent": {"Ge": 3.58, "O": 70.19, "Ta": 21.16, "Ti": 5.07}, "how_its_cells_were_made": "The learned potential PET-MAD-S 1.6 cooled 6 melts of about 100 atoms (starting temperature 3900 to 4400 K) at 87 to 96 K/ps, with its pressure corrected to DFT's, to 45% of their starting temperature, and then to 300 K in a few ps. VASP, in r²SCAN+rVV10 without spin, then relaxed each glass's atoms and volume at 0 K. Springs kept the hot anions from pairing. So fast a quench leaves more disorder than a real glass has, and the composition may really crystallise or unmix.", "cell": "Number 4 of 6. One cell's values scatter about the glass's.", "atoms_in_the_cell": {"Ge": 3, "O": 71, "Ta": 22, "Ti": 5}, "structure": {"method": "A learned potential's quench, last relaxed in r²SCAN+rVV10 by our DFT code.", "cubic_cell_side_angstrom": 11.268, "positions_angstrom": {"Ge": [[6.71, 3.52, 11.16], [10.43, 4.99, 9.32], [11.2, 8.16, 4.6]], "O": [[8.99, 10.04, 9.17], [8.58, 9.54, 6.14], [0.14, 3.75, 5.27], [9.66, 8.68, 3.9], [1.85, 3.97, 3.38], [2.22, 10.54, 0.03], [2.66, 6.42, 4.17], [9.52, 4.49, 7.93], [9.55, 8.35, 0.98], [5.03, 6.43, 0.6], [2.17, 1.27, 3.64], [10.04, 0.75, 10.68], [7.78, 8.02, 10.23], [5.73, 9.03, 0.58], [8.97, 4.53, 5.16], [0.15, 2.57, 7.5], [5.95, 0.03, 2.37], [2.5, 7.18, 1.51], [1.2, 1.16, 9.75], [5.11, 3.58, 10.33], [5.74, 2.67, 7.92], [10.24, 8.01, 8.4], [4.39, 2.39, 2.55], [4.31, 11.09, 5.22], [1.56, 10.2, 8.56], [3.76, 10.09, 7.54], [7.43, 9.02, 2.84], [1.34, 1.7, 0.98], [6.42, 0.05, 7.19], [0.02, 6.46, 4.91], [0.18, 8.98, 6.18], [2.45, 7.53, 7.68], [5.66, 6.73, 9.41], [10.92, 10.66, 1.79], [10.98, 3.74, 10.44], [2.91, 8.78, 5.2], [8.0, 1.5, 8.66], [8.66, 0.15, 3.15], [6.09, 9.04, 5.11], [2.86, 6.05, 10.14], [6.73, 3.42, 5.75], [1.03, 8.63, 3.36], [6.51, 1.2, 5.02], [2.38, 3.48, 9.33], [4.94, 7.58, 2.97], [11.11, 9.52, 10.6], [7.47, 4.39, 9.82], [8.95, 2.03, 6.28], [4.17, 4.66, 8.17], [6.59, 10.58, 9.92], [9.96, 6.3, 10.38], [7.23, 6.6, 3.73], [4.09, 9.03, 9.93], [0.63, 5.58, 8.56], [2.28, 4.95, 6.5], [7.37, 1.87, 0.14], [2.37, 3.93, 0.69], [4.04, 0.96, 9.71], [6.02, 8.85, 7.92], [10.61, 0.02, 7.53], [5.89, 4.65, 3.99], [1.61, 11.25, 6.2], [6.65, 5.51, 7.11], [8.24, 10.76, 0.78], [4.07, 2.63, 5.17], [7.13, 2.53, 2.79], [4.08, 4.98, 2.28], [8.21, 6.98, 5.93], [6.81, 4.59, 1.27], [3.67, 9.71, 2.65], [2.9, 1.73, 7.37]], "Ta": [[2.44, 5.74, 8.34], [5.74, 2.67, 4.1], [2.57, 2.65, 2.31], [5.71, 5.82, 2.31], [8.17, 0.38, 10.09], [0.92, 0.99, 7.83], [0.32, 11.14, 0.1], [2.85, 8.03, 3.17], [2.2, 9.21, 6.8], [4.03, 2.6, 8.75], [7.15, 1.79, 6.78], [1.42, 5.11, 4.89], [6.03, 8.71, 9.8], [5.52, 9.44, 2.3], [3.09, 10.54, 9.67], [9.64, 8.17, 10.32], [7.36, 5.3, 5.3], [9.83, 9.58, 7.48], [5.99, 5.08, 8.77], [7.78, 8.33, 4.72], [9.22, 9.83, 2.14], [3.03, 1.06, 5.31]], "Ti": [[7.48, 0.93, 2.04], [10.03, 3.5, 6.43], [1.29, 2.95, 10.74], [5.43, 10.0, 6.59], [3.33, 5.81, 0.66]]}}, "density": {"method": "The volume that VASP's r²SCAN+rVV10 gave after the learned potential's quench.", "known_error": "It was 4% from the measured density (root mean square) in 45 oxide glasses and dense films.", "g_per_cm3": 6.47}, "thermal_conductivity": {"method": "Calculated by the harmonic theory of Allen and Feldman, in r²SCAN+rVV10 without spin, by our plane-wave PAW DFT code. That relaxed the cell's atoms again at its volume, to 0.003 eV/Å, and found its force constants by perturbation theory, at 500 eV and Γ. They were interpolated to 4×4×4 wavevectors, with the long-ranged forces of the Born charges. A mode's diffusivity sums its couplings to the others by the heat flux, and we gave that sum's delta function a Gaussian's standard deviation of 1.1 meV, which is four spacings of the lower half of the modes. The modes have Bose–Einstein statistics, and the structure is frozen at every temperature. Anharmonicity, the long free paths of sound waves, any electrons' heat and a film's interfaces are left out.", "known_error": "It usually reads low, and it failed its check on films. For about 55 bulk oxide glasses at room temperature, it gave a median 0.8 of the measured value, and 0.65 to 1.1 for eight in ten. About a quarter of those were measured as diffusivities, which we multiplied by our own heat capacities. For 19 oxide and nitride films the median was 0.8 too, but that range was 0.5 to 1.6, and it predicted the changes between one laboratory's films no better than assuming none. In–Zn and In–Ga–Zn oxides read 0.45 to 0.75, and no oxide of Hf or Zr could be checked. Other temperatures are nearly unchecked, and the cold values can be much lower still, as Si₃N₄'s was at 100 K.", "at_300_k_w_per_m_k": 0.636, "along_x_y_and_z_at_300_k_w_per_m_k": [0.608, 0.637, 0.663], "by_temperature_w_per_m_k": {"100 K": 0.316, "150 K": 0.432, "200 K": 0.52, "250 K": 0.586, "300 K": 0.636, "400 K": 0.703, "500 K": 0.743, "600 K": 0.768}}, "dielectric_response": {"method": "Perturbation theory in r²SCAN+rVV10 by our DFT code, on a shifted 2×2×2 mesh, with the ions' part from the harmonic modes at Γ. One soft mode can dominate that part in a cell.", "known_error": "These weren't themselves checked against measurements. In 356 oxide cells both constants were a median 2% above those of a method in VASP, whose static constant erred by about 25% against measured oxides. That one was 1.6 to 1.8 times too high for five of nine films with much La or Zr, and only 0.4 to 0.6 of the four highest measured constants, those of Nb₂O₅, SrTa₂O₆, LaLuO₃ and a bismuth borate.", "electronic_dielectric_constant": 4.06, "static_dielectric_constant": 15.9, "mean_born_charges_e": {"Ge": 4.06, "O": -2.37, "Ta": 6.01, "Ti": 4.78}}, "run_times": ["r²SCAN+rVV10 relaxation, perturbation theory with a field and Allen–Feldman sums in our DFT code (101 atoms): 618 s on 16 vCPUs (AMD EPYC)."]}